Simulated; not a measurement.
{"formula": "K2CoCl4", "space_group": "P2_1/m", "property": "magnetic ground state among collinear orders", "method": {"name": "r²SCAN+U+rVV10 (U = 2.3 eV on Co)", "program": "dft", "known_error": "On oxides and halides with a U in our tests, it told rightly whether a magnet has a net moment or is an antiferromagnet in 158 of 184, missed measured ordered moments by 0.3 μB on average, and gave an order to 10 of 11 that really have none. Its competing phases and elements may have used any of our builds. Put on one zero, their energies agreed within 0.13 meV per atom in nine of ten, but about one magnetic run in fifty ended in another state."}, "notes": ["The moments are spins alone, and a site's is that within a sphere whose radius is about 0.4 of its atom's shortest bond.", "A label such as Cl1 counts that element's sites, in the structure's order.", "In our tests on five chlorides and bromides, the gap in r²SCAN with a U was up to 1.5 eV too narrow."], "caution": "Some of these results are doubtful; see the notes after them.", "structure": {"cell": {"a": 6.869, "b": 6.901, "c": 8.62, "beta": 109.08}, "sites": [["K", "2e", 0.2091, 0.25, 0.0484], ["K", "2e", 0.281, 0.25, 0.573], ["Co", "2e", 0.778, 0.25, 0.2057], ["Cl", "2e", 0.5777, 0.25, 0.3684], ["Cl", "2e", 0.6007, 0.25, 0.9317], ["Cl", "4f", -0.0005, 0.4968, 0.7342]], "relaxed_in": "r²SCAN+U+rVV10 (U = 2.3 eV on Co)", "starting_structure": "a calculated one from the Alexandria database"}, "values": {"magnetic_order": "antiferromagnetic", "kind_of_order_is_decided_in_this_method": true, "net_moment_μB_per_formula_unit": 0.0, "site_moments_μB": {"Co": [2.57, -2.57], "Cl1": [0.04, -0.04], "Cl2": [0.04, -0.04], "Cl3": [0.05, -0.05]}, "list_of_orders": [{"order": "the ground state's order (spins opposed in half of the Co–Co pairs at 5.50 Å, half at 6.07 Å, half at 6.39 Å and all at 6.87 Å)", "energy_meV_per_magnetic_atom": -0.8}, {"order": "spins opposed in half of the Co–Co pairs at 5.50 Å, half at 6.07 Å, half at 6.39 Å and none at 6.87 Å", "energy_meV_per_magnetic_atom": -0.8}, {"order": "spins opposed in all of the Co–Co pairs at 5.50 Å, all at 6.07 Å, all at 6.39 Å and none at 6.87 Å", "energy_meV_per_magnetic_atom": -0.2}, {"order": "spins opposed in all of the Co–Co pairs at 5.50 Å, none at 6.07 Å, all at 6.39 Å and none at 6.87 Å", "energy_meV_per_magnetic_atom": -0.2}, {"order": "parallel spins", "energy_meV_per_magnetic_atom": 0}]}, "ground_state": {"method": "r²SCAN+U+rVV10", "program": "dft", "energy_above_hull_meV_per_atom": 8}, "notes_on_the_results": {"notes": ["By their coarse meshes of k-points, the list's energies can be several meV off.", "The lowest orders that were compared lie within 1 meV per magnetic atom of each other, so in this method the crystal would order only below about 10 K, if at all, unless other pairs of spins couple more strongly.", "Another structure of this formula, a measured one (COD 2107305) in space group P2_1/c, lies 6 meV per atom below the crystal.", "Spins are opposed in half of the Co–Co pairs at 5.50 Å and in half at 6.07 Å. The spins form alternating (110) layers, 4.7 Å apart.", "This is the lowest state found from 11 collinear starts. The list's distances and energies, per Co, are from rougher runs with fewer k-points, on the structure relaxed from parallel spins. With the full k-points, and relaxed only where that promised a gain, this state lies 0.8 meV per Co below parallel spins. Relaxing this order promised next to no gain, so its structure is the one to which the parallel start relaxed. The list leaves out further states, from −0.2 up.", "The electrons with a U may settle in several states, and this is the lowest that a search found in this cell."]}}